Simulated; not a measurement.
{"formula": "FeSbSe", "space_group": "P2_1/c", "property": "point defect", "of": {"defect": "F on Se's site"}, "method": {"name": "HSE06 supercell at one k-point, with the atoms held where r²SCAN left them after a search in PBEsol, and corrected for its size", "program": "VASP 6.6.1, with our DFT code for the band gap and the permittivities, and pydefect 0.10.1 for the correction", "known_error": "Twenty donors' levels were 0.13 eV from measured ones on average, but the eight deeper than 0.1 eV were 0.3 off and the worst 1.2."}, "notes": ["Charges from +1 to −3 were calculated, in a supercell of 72 atoms whose images lie 11.5 Å apart. There, at one mean-value k-point, away from Γ, VASP relaxed 21 defect structures with PBEsol, and then, with r²SCAN, the best at each charge that the defect held. A relaxation stops, often at its first step in the second functional, once it is predicted to gain under 4 meV more in the first or 8 meV in the second, and that gain is counted. One that runs out of steps may have up to 50 meV left. The size correction (after Kumagai and Oba) uses a static permittivity of 34 to 36 by axis.", "VASP then ran HSE06 on four of the defect's structures and on the perfect cell, with the atoms held. Those are the states that were stable in r²SCAN or might become so, and the hybrid hasn't tested any other charge. The valence-band top is the perfect cell's highest level, moved by r²SCAN's step from its k-point to the true top, and the gap of 1.2 eV is HSE06's by our DFT code. These values leave out spin–orbit coupling, which hardly changes the ground state's gap."], "caution": "Some of these results are doubtful; see the notes after them.", "structure": {"cell": {"a": 6.205, "b": 6.099, "c": 6.211, "beta": 113.35}, "sites": [["Fe", "4e", 0.2096, 0.0089, 0.202], ["Sb", "4e", 0.3569, 0.638, 0.1248], ["Se", "4e", 0.1461, 0.1376, 0.8278]], "relaxed_in": "r²SCAN", "starting_structure": "a calculated one from the Materials Project"}, "values": {"stable_charges": null, "transition_levels": null}, "ground_state": {"method": "r²SCAN", "program": "our DFT code", "energy_above_hull_meV_per_atom": 137, "magnetic_order": "none"}, "notes_on_the_results": {"notes": ["Its levels in HSE06 aren't settled, since not every run finished soundly.", "Counting from the valence-band top, the study from r²SCAN's energies, in the same gap, has (+1/0) at 0.44 eV; (0/−1) at 0.86 eV.", "These further numbers aren't settled. By HSE06's own states, at +1, 0 and −3, the charge is 0 throughout the gap.", "The remaining notes are on the crystal's structure and ground state.", "Without spin–orbit coupling, a narrow gap in r²SCAN of a compound of Sb, Te, Hg or Tl can be too wide as well as too narrow."]}, "run_times": {"this_property": ["Our DFT code, r²SCAN single point (12 atoms, 48 k-points): 12 s on 4 vCPUs (AMD EPYC).", "Our DFT code, HSE06 single point with band energies (12 atoms, 72 k-points, bands at 8 k-points): 4.6 min on 16 vCPUs (AMD EPYC).", "Our DFT code, HSE06 single point (12 atoms, 72 k-points): 1.9 min on 16 vCPUs (AMD EPYC).", "Our DFT code, r²SCAN single point with band energies (12 atoms, 96 k-points, bands at 4 k-points): 15 s on 4 vCPUs (AMD EPYC).", "Our DFT code, r²SCAN DFPT Γ-point phonons, permittivity and Born charges with their ground state (12 atoms, 180 k-points, further k-points of its own for the field's response): 4.6 min on 16 vCPUs (Intel Xeon).", "pydefect, finite-size charge corrections, 24 runs: 2 to 3 s each on 4 vCPUs, summing to 50 s.", "Its runs, timed or not, include those on the perfect crystal, and the semilocal search for the defect's structures."]}}